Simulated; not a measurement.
{"material": "I4/mmm ZrAl₃(001) on Pnma CoB(210)", "family": "joints between two conductors", "design": {"substrate": "CoB", "film": "ZrAl3", "fit": 1}, "method": "One abrupt interface between two stoichiometric slabs in vacuum, at 0 K, with the film strained to the substrate. Indices are on the axes of each space group's standard setting. Each crystal was relaxed beforehand in r²SCAN+rVV10 in VASP. The learned potential PET-MAD ranked its faces and endings, and with D3 chose the arrangement, and but for magnetic metals and some other magnets set the film's thinning and inner displacements and each slab's far face, which DFT holds as they are. r²SCAN+rVV10 in our DFT code (PAW, 480 eV, dipole correction) relaxed up to 6 Å on each side of the interface, and the same atoms of each slab alone, for up to three pairs of endings. The values are those of the pair with the highest work of separation less the cost of its two cuts, which is the potential's less what the bare slabs gain in DFT.", "check_against_measurements": {"summary": "The works were compared with published values for 30 pairs. The 6 pairs of solid elements, whose values rest on estimated surface energies, were 0.27 J/m² off (root mean square), but the 24 of a metal on a carbide, nitride or boride, mostly measured as liquid drops and then raised by 28% (the median by which the solid metals' calculated surface energies exceed their liquids' measured surface tensions), were 1.3 J/m² too high on average, and their differences hardly beat predicting none (1.15 against 1.26 J/m²). The work functions of 41 faces, nearly all of elements, were 0.31 eV off, and 0.11 eV too low on average. Works between other compounds, and the distance, are unchecked. About a fifth of the library was added after this comparison: most of its magnets, ordered alloys and semimetals, every crystal of over 24 atoms, and those with Pr, Nd or a noble gas.", "properties": {"work of separation": {"bar": "missed, with an error in a change of 1.18 J/m², against a bar of 0.45 and 1.44 for predicting no change", "least_change_taken_as_resolved": "1.45 J/m²"}, "contact potential": {"bar": "missed, with an error in a change of 0.41 eV, against a bar of 0.30 and 0.82 for predicting no change", "least_change_taken_as_resolved": "0.45 eV"}}}, "warnings": ["Nothing tests how far the two crystals would react in time, or whether this interface could be grown. Other faces, endings or oxygen contents can give very different values."], "substrate": {"formula": "CoB", "space_group": "Pnma", "lattice_lengths_A": [5.106, 3.041, 3.88], "face": "(210)", "cells_in_the_ending": 1, "outer_planes_before_relaxing": "Co₂B₂, Co₂B₂ at 0.6 Å, Co₂B₂ at 2.0 Å, Co₂B₂ at 2.6 Å", "on_the_relaxed_bare_face": "each element's outermost atom lies at a depth of 0.0 Å for B and 0.2 Å for Co", "bare_work_function_eV": 5.38}, "film": {"formula": "ZrAl3", "space_group": "I4/mmm", "lattice_lengths_A": [3.994, 3.994, 17.179], "face": "(001)", "cells_in_the_ending": 1, "outer_planes_before_relaxing": "ZrAl, Al₂ at 2.2 Å", "on_the_relaxed_bare_face": "each element's outermost atom lies at a depth of 0.0 Å for Al and 0.2 Å for Zr", "note": "The lattice lengths are the unstrained crystal's, and the bare levels the strained film's.", "bare_work_function_eV": 4.24}, "fit": "2 cells of ZrAl₃(001) on 1 of CoB(210), with [010] along [001], in 30.8 Å² and 80 atoms; the film is strained by −0.6% and −2.9% in the plane and +1.1% along its normal", "values": {"work_of_separation_J_per_m2": 4.18, "shortest_distance_across_A": 2.19, "contact_potential_eV": -1.14}, "standard_errors": {}, "definitions": {"work_of_separation_J_per_m2": "The energy to part the interface into two relaxed slabs, with the film still strained.", "shortest_distance_across_A": "The shortest distance between an atom of the substrate and one of the film.", "contact_potential_eV": "The film's work function less the substrate's, on the bare faces that join."}, "search": ["the learned potential PET-MAD, with D3's dispersion, relaxed 32 placings of 2 pairs of endings, and has a work of separation of 4.10 J/m² for this one", "CoB ends, before relaxing and in one cell of its face, in Co₂B₂, Co₂B₂ at 0.6 Å, Co₂B₂ at 2.0 Å, Co₂B₂ at 2.6 Å", "ZrAl₃ ends, before relaxing and in one cell of its face, in ZrAl, Al₂ at 2.2 Å"], "other_endings": ["in the same DFT with ZrAl₃ ending in Al₂, ZrAl at 2.2 Å, which ranks 0.49 J/m² behind: contact potential −1.17 eV and work of separation 3.71 J/m², with a bare work function of 4.21 eV for ZrAl₃ and Al–B nearest across (its joined cell's furthest atom, of Al, moved 0.20 Å)"], "bonding": "shortest distance across 2.19 Å (Al–B, the film's atom first); contacts within 1.17 times their covalent radii and 0.7 Å of both atoms' shortest: Al–B 6.5 per nm² at 2.19 Å, Al–Co 13.0 per nm² at 2.49–2.86 Å, Zr–B 13.0 per nm² at 2.55–2.56 Å, Zr–Co 19.5 per nm² at 2.63–3.14 Å", "structure": {"cell_A": [[3.88, 0.0, 0.0], [0.0, 7.941, 0.0], [0.0, 0.0, 40.32]], "symbols": "B B Co Co Co Co B B B B Co Co Co Co B B B B Co Co Co Co B B B B Co Co Co Co B B B B Co Co Co Co B B B B Co Co Co Co B B Al Al Al Zr Al Al Zr Al Al Al Al Zr Al Al Zr Al Al Al Al Zr Al Al Zr Al Al Al Al Zr Al Al Zr Al", "substrate_atoms": 48, "positions_from_the_learned_potential_A": [[1.41, 2.43, 6.56], [0.52, 6.4, 6.56], [0.52, 4.35, 6.78], [1.42, 0.38, 6.78], [3.38, 1.99, 7.1], [2.44, 5.97, 7.09], [2.44, 3.85, 7.04], [3.38, 7.82, 7.04], [1.47, 4.73, 8.45], [0.47, 0.76, 8.45], [0.49, 6.63, 8.62], [1.45, 2.66, 8.62], [3.38, 4.25, 9.04], [2.44, 0.28, 9.04], [2.43, 6.13, 9.14], [3.39, 2.16, 9.14], [1.46, 7.05, 10.41], [0.48, 3.08, 10.41], [0.49, 0.97, 10.55], [1.45, 4.94, 10.55], [3.39, 6.57, 10.96], [2.43, 2.6, 10.96], [2.43, 0.48, 11.12], [3.39, 4.45, 11.12], [1.45, 1.43, 12.35], [0.49, 5.4, 12.35], [0.49, 3.28, 12.51], [1.45, 7.25, 12.51], [3.4, 0.94, 12.92], [2.42, 4.91, 12.92], [2.43, 2.8, 13.07], [3.39, 6.77, 13.07], [1.46, 3.73, 14.32], [0.48, 7.7, 14.33], [0.48, 5.59, 14.44], [1.47, 1.62, 14.44], [3.41, 3.26, 14.87], [2.42, 7.23, 14.87], [2.41, 5.11, 15.0], [3.42, 1.14, 15.0], [1.41, 6.04, 16.27], [0.53, 2.07, 16.27], [0.5, 7.91, 16.44], [1.45, 3.94, 16.44], [3.33, 5.54, 16.77], [2.49, 1.57, 16.77], [2.43, 7.39, 16.94], [3.4, 3.42, 16.94], [2.91, 2.32, 33.75], [0.97, 4.3, 33.76], [0.96, 6.29, 31.62], [2.91, 4.3, 31.53], [0.97, 4.3, 29.47], [2.9, 2.32, 29.47], [2.91, 4.3, 27.41], [0.97, 2.32, 27.32], [0.97, 4.3, 25.14], [2.91, 2.32, 25.15], [2.91, 4.3, 23.04], [0.97, 2.31, 22.88], [2.92, 6.28, 20.85], [0.97, 4.3, 20.84], [1.03, 6.27, 18.75], [2.9, 4.31, 18.88], [2.91, 6.29, 33.75], [0.97, 0.33, 33.76], [0.96, 2.32, 31.62], [2.91, 0.33, 31.53], [0.97, 0.33, 29.47], [2.9, 6.29, 29.47], [2.91, 0.33, 27.41], [0.97, 6.29, 27.32], [0.97, 0.33, 25.14], [2.91, 6.29, 25.15], [2.91, 0.33, 23.04], [0.97, 6.28, 22.88], [2.9, 2.31, 20.85], [0.97, 0.33, 20.84], [0.91, 2.3, 18.75], [2.92, 0.34, 18.88]], "relaxed_positions_A": [[1.41, 2.43, 6.56], [0.52, 6.4, 6.56], [0.52, 4.35, 6.78], [1.42, 0.38, 6.78], [3.38, 1.99, 7.1], [2.44, 5.97, 7.09], [2.44, 3.85, 7.04], [3.38, 7.82, 7.04], [1.47, 4.73, 8.45], [0.47, 0.76, 8.45], [0.49, 6.63, 8.62], [1.45, 2.66, 8.62], [3.38, 4.25, 9.04], [2.44, 0.28, 9.04], [2.43, 6.13, 9.14], [3.39, 2.16, 9.14], [1.46, 7.05, 10.41], [0.48, 3.08, 10.41], [0.49, 0.97, 10.55], [1.45, 4.94, 10.55], [3.39, 6.57, 10.96], [2.43, 2.6, 10.96], [2.43, 0.48, 11.12], [3.39, 4.45, 11.12], [1.45, 1.43, 12.35], [0.49, 5.4, 12.35], [0.49, 3.28, 12.51], [1.45, 7.25, 12.51], [3.39, 0.95, 12.91], [2.43, 4.92, 12.91], [2.43, 2.81, 13.07], [3.39, 6.78, 13.07], [1.45, 3.75, 14.32], [0.49, 7.72, 14.32], [0.48, 5.61, 14.46], [1.46, 1.64, 14.46], [3.39, 3.29, 14.88], [2.43, 7.26, 14.88], [2.4, 5.14, 15.01], [3.42, 1.17, 15.01], [1.42, 6.05, 16.28], [0.52, 2.08, 16.28], [0.49, 7.92, 16.47], [1.45, 3.95, 16.47], [3.35, 5.55, 16.79], [2.47, 1.58, 16.79], [2.43, 7.4, 16.96], [3.39, 3.43, 16.96], [2.91, 2.32, 33.85], [0.97, 4.3, 33.86], [0.96, 6.29, 31.71], [2.91, 4.3, 31.63], [0.97, 4.3, 29.57], [2.9, 2.32, 29.56], [2.91, 4.3, 27.51], [0.97, 2.32, 27.42], [0.97, 4.3, 25.24], [2.91, 2.32, 25.25], [2.91, 4.3, 23.08], [0.97, 2.32, 22.97], [2.92, 6.28, 20.93], [0.96, 4.3, 20.92], [1.03, 6.27, 18.79], [2.89, 4.31, 18.91], [2.91, 6.29, 33.85], [0.97, 0.33, 33.86], [0.96, 2.32, 31.71], [2.91, 0.33, 31.63], [0.97, 0.33, 29.57], [2.9, 6.29, 29.56], [2.91, 0.33, 27.51], [0.97, 6.29, 27.42], [0.97, 0.33, 25.24], [2.91, 6.29, 25.25], [2.91, 0.33, 23.08], [0.97, 6.29, 22.97], [2.9, 2.31, 20.93], [0.98, 0.33, 20.92], [0.91, 2.3, 18.79], [2.93, 0.34, 18.91]], "largest_force_eV_per_A": 0.007}, "run_times": ["structure search with the learned potential PET-MAD and D3 (80 atoms): 153 s on 16 vCPUs (AMD EPYC).", "r²SCAN+rVV10 relaxation of a slab in our DFT code, 5 runs (32 to 80 atoms): 29 to 121 s each on 16 vCPUs (AMD EPYC, Intel Xeon).", "r²SCAN+rVV10 single point of a slab in our DFT code, 5 runs (32 to 80 atoms): 14 to 295 s each on 16 vCPUs (AMD EPYC, Intel Xeon)."]}